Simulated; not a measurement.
{"material": "amorphous SiO₂/largely crystalline HfO₂ with an oxide layer of 50% Ba and 50% Nd", "family": "dipole layers between amorphous silica and largely crystalline hafnia", "design": {"dopant": "Ba", "codopant": "Nd", "share": 50}, "added_cations_1e14_per_cm2": {"Ba": 3.63, "Nd": 3.63}, "method": "Learned potentials made this structure. NEP89 quenched the two films, and PET-MAD relaxed them, and then, with every mass set to 25 u, melted the middle of the stack at 5000 K, held it at 3200 K for 4.5 ps, cooled it to 1400 K in 9 ps and then to 100 K, and relaxed it. r²SCAN in our DFT code at 500 eV (PAW, Γ point, dipole correction) then relaxed it for up to 12 steps, towards 0.12 eV/Å. Atoms tagged 0 stayed where the potentials put them, and those tagged 2 moved as one body. The undoped stacks' and crystalline oxides' values were calculated beforehand in our DFT code, with the same PAW files. A threshold shift is the vacuum step of a blank, which is the same stack with a layer of HfO₂, less this stack's. The learned potential is poor for open 4f shells, so it melted La in place of Nd, and only the DFT relaxation tells the two apart. There Nd is trivalent, with its 4f electrons held in the core, so their levels are left out of the gap.", "check_against_measurements": "This method missed its check: for six elements, differences between mean shifts were 0.32 V off, where 0.25 was allowed and predicting no change gives 0.44. That supports a large change's direction, and not its size. The other quantities are unchecked. No measured shift was compared for Ba. No measured shift was compared for Nd.", "limits": "There is no silicon channel, gate metal or fixed charge, and the layer was put at the interface by hand. The potentials have no explicit long-range electrostatics. PET-MAD's energies favour large dipoles more than r²SCAN's do, so it probably exaggerates differences between layers. The slab's free faces can set its gap. The melt's height is fixed by an assumed volume for each oxide, which the added thickness mostly repeats.", "note": "This is one small glass. Its step scatters from glass to glass by 0.6 to 1.2 V, depending on the layer, so only the mean of many is a prediction. A state's shares are as our DFT code divides it among the atoms, and another division would give other shares.", "caution": "Some of these results are doubtful; see the notes after them.", "zero_of_the_shifts": "The blank only adds HfO₂ to HfO₂, which should shift nothing, yet its vacuum step lies 0.26 ± 0.05 V from that of the stack with no layer, for an unknown cause. So the zero of these shifts is unsure by about that much, and those from the blank were mostly more negative than the measured ones.", "threshold_shift_of_all_cells_V": {"mean": -1.04, "standard_error": 0.076, "cells": 128, "mean_from_the_stack_with_no_layer": -0.775}, "r2SCAN": {"vacuum_step_hafnia_less_silica_eV": 0.325, "slab_gap_eV": 3.502, "highest_filled_state_shares": {"O": 0.94, "Si": 0.0, "Hf": 0.05, "Nd": 0.0, "Ba": 0.0}, "lowest_empty_state_shares": {"O": 0.69, "Si": 0.29, "Hf": 0.0, "Nd": 0.0, "Ba": 0.02}, "threshold_shift_V": -2.027, "largest_force_left_eV_per_angstrom": 0.737, "dopants": {"Ba": {"effective_coordination_number": 5.11, "oxygen_bond_angstrom": 2.676, "share_of_its_oxygens_on_Si": 0.5, "share_of_its_oxygens_on_Hf": 0.59}, "Nd": {"effective_coordination_number": 6.32, "oxygen_bond_angstrom": 2.427, "share_of_its_oxygens_on_Si": 0.36, "share_of_its_oxygens_on_Hf": 0.64}}, "Si_O_Si_bridges": 42, "oxygens_on_one_Si": 11, "O_O_bonds": 0}, "structure_from_the_learned_potentials": {"cell_angstrom": [10.5, 10.5, 29.0], "elements": "O O O O O Si Si Si Si O Si Si O O O O O O O O Si Si O O Si Si O O O O Si O O Si Si O O Si O O Si Si Si Si O Si O O O O O O Si Si O O O Si O O O O O Si O O O O O Si O O Hf O Hf Hf Hf Hf O O O O O O O O O O O Hf O O O O O O O O O O O O O O Hf Hf Hf O O O O O Hf Hf Hf O O O O O Hf Hf Hf Hf Hf Hf O Hf O Hf Hf O O O O O Hf Hf O O Hf O O O Nd O O O Ba O O O Ba Nd O Nd Nd Ba O O Ba O", "tags": "011010011110010011100101011000111100001111111011100001110000000000111001221111211121211221222121121212211212212121211212122122221122111121222112111111111111111111", "positions_angstrom": [[1.5, 6.109, 8.364], [7.594, 9.826, 14.086], [1.448, 9.938, 13.616], [9.453, 1.032, 5.037], [10.473, 9.732, 11.517], [4.208, 8.184, 6.042], [9.647, 2.476, 5.832], [0.621, 5.1, 9.333], [0.854, 8.812, 12.57], [3.669, 9.427, 10.09], [8.706, 3.723, 8.659], [3.072, 6.487, 8.23], [7.533, 4.379, 7.733], [8.172, 3.382, 10.056], [8.498, 3.562, 5.418], [2.8, 2.696, 7.356], [2.381, 1.594, 9.739], [1.295, 4.276, 10.449], [7.138, 7.39, 12.981], [9.347, 2.106, 7.395], [7.524, 4.675, 6.147], [1.309, 1.095, 13.743], [7.769, 8.031, 7.475], [3.709, 3.19, 11.616], [6.704, 9.218, 7.505], [10.436, 7.63, 8.858], [10.161, 6.333, 9.857], [3.265, 4.152, 5.272], [8.193, 6.123, 5.762], [9.105, 8.671, 5.235], [2.724, 1.95, 11.327], [8.492, 5.195, 13.859], [9.146, 0.593, 9.565], [7.048, 9.008, 12.818], [9.963, 10.041, 5.548], [0.976, 9.902, 5.029], [5.645, 8.907, 6.32], [2.952, 1.328, 8.22], [5.652, 0.661, 10.738], [3.48, 0.671, 12.086], [7.067, 5.99, 13.911], [2.629, 8.228, 10.238], [9.176, 9.74, 10.557], [5.082, 0.502, 12.283], [9.274, 8.603, 9.422], [2.338, 2.895, 5.799], [7.862, 9.489, 11.461], [3.46, 6.851, 9.775], [1.41, 1.969, 12.325], [3.351, 7.867, 7.395], [0.69, 3.065, 5.667], [9.98, 10.101, 7.17], [4.397, 5.188, 5.91], [4.967, 10.234, 9.602], [5.966, 9.158, 8.938], [5.438, 3.03, 16.173], [5.934, 4.643, 5.707], [2.359, 10.478, 5.644], [3.961, 5.355, 7.478], [3.424, 9.337, 5.222], [2.252, 0.192, 7.276], [2.692, 1.472, 5.049], [4.458, 0.77, 8.484], [8.807, 7.499, 6.368], [10.143, 7.243, 7.232], [4.354, 6.725, 5.295], [1.336, 8.42, 9.245], [10.147, 4.282, 8.283], [5.663, 1.597, 13.309], [9.003, 0.622, 7.952], [7.481, 0.161, 7.522], [2.098, 8.119, 11.743], [3.945, 5.037, 23.542], [5.095, 3.286, 23.967], [2.832, 5.139, 19.797], [2.639, 1.579, 19.715], [7.917, 8.674, 19.803], [0.195, 10.22, 18.6], [10.345, 3.296, 23.971], [3.943, 9.429, 18.689], [9.501, 8.42, 18.501], [7.149, 6.801, 20.262], [2.653, 3.294, 23.918], [1.807, 1.143, 17.984], [5.416, 5.037, 22.153], [10.381, 1.473, 14.365], [3.958, 6.823, 19.863], [5.415, 8.539, 22.151], [10.342, 10.295, 23.966], [5.634, 10.42, 18.388], [7.9, 10.293, 23.917], [7.942, 8.543, 21.959], [5.416, 1.54, 22.148], [4.5, 1.605, 19.1], [2.65, 10.29, 23.914], [6.994, 4.654, 18.041], [1.865, 3.323, 20.249], [2.694, 1.546, 21.959], [1.557, 8.558, 18.277], [2.693, 8.544, 21.954], [0.101, 6.577, 16.382], [5.092, 10.289, 23.964], [5.09, 6.787, 23.966], [6.994, 1.487, 18.125], [5.669, 3.141, 18.177], [1.281, 10.295, 22.441], [0.096, 1.926, 16.359], [7.944, 5.041, 21.962], [10.341, 6.792, 23.967], [6.828, 8.819, 18.129], [7.898, 6.796, 23.917], [1.907, 5.569, 18.07], [6.534, 3.29, 22.441], [8.308, 1.641, 19.785], [1.284, 3.296, 22.443], [1.334, 6.79, 20.298], [9.218, 3.329, 20.112], [7.945, 1.545, 21.96], [6.656, 10.282, 20.299], [7.902, 3.293, 23.918], [0.306, 6.852, 18.442], [3.943, 8.538, 23.54], [9.193, 8.542, 23.545], [7.962, 4.848, 19.858], [6.53, 6.789, 22.442], [9.196, 5.042, 23.546], [2.649, 6.794, 23.91], [3.948, 1.539, 23.542], [9.34, 5.61, 18.632], [1.855, 5.707, 16.033], [6.532, 10.291, 22.441], [0.165, 8.544, 22.155], [6.643, 3.224, 20.24], [9.718, 1.46, 18.235], [1.628, 10.316, 20.285], [2.431, 1.47, 14.873], [9.197, 1.544, 23.546], [2.793, 8.4, 19.879], [0.166, 1.548, 22.155], [2.694, 5.039, 21.957], [1.279, 6.793, 22.438], [8.683, 2.513, 16.035], [0.3, 10.234, 16.526], [0.164, 5.043, 22.153], [4.114, 3.373, 14.181], [4.19, 4.341, 18.662], [2.459, 4.886, 14.357], [9.247, 10.318, 20.105], [0.318, 4.964, 12.701], [3.01, 7.346, 16.068], [6.983, 6.411, 15.487], [0.084, 7.666, 13.334], [9.266, 8.508, 15.387], [8.749, 4.77, 16.288], [5.858, 5.036, 13.348], [6.884, 1.216, 15.377], [2.782, 9.739, 16.274], [5.334, 6.774, 17.459], [0.602, 3.863, 16.247], [5.102, 0.007, 16.453], [5.827, 4.309, 10.901], [5.472, 9.463, 12.662]]}, "structure_after_r2SCAN": {"cell_angstrom": [10.5, 10.5, 29.0], "elements": "O O O O O Si Si Si Si O Si Si O O O O O O O O Si Si O O Si Si O O O O Si O O Si Si O O Si O O Si Si Si Si O Si O O O O O O Si Si O O O Si O O O O O Si O O O O O Si O O Hf O Hf Hf Hf Hf O O O O O O O O O O O Hf O O O O O O O O O O O O O O Hf Hf Hf O O O O O Hf Hf Hf O O O O O Hf Hf Hf Hf Hf Hf O Hf O Hf Hf O O O O O Hf Hf O O Hf O O O Nd O O O Ba O O O Ba Nd O Nd Nd Ba O O Ba O", "tags": "011010011110010011100101011000111100001111111011100001110000000000111001221111211121211221222121121212211212212121211212122122221122111121222112111111111111111111", "positions_angstrom": [[1.5, 6.109, 8.364], [7.314, 10.134, 13.902], [1.346, 10.101, 13.589], [9.453, 1.032, 5.037], [10.271, 9.494, 11.677], [4.208, 8.184, 6.042], [9.647, 2.476, 5.832], [0.608, 5.089, 9.316], [0.868, 8.785, 12.71], [3.632, 9.431, 10.056], [8.754, 3.7, 8.591], [3.072, 6.487, 8.23], [7.533, 4.379, 7.733], [8.315, 3.282, 10.002], [8.498, 3.562, 5.418], [2.8, 2.696, 7.356], [2.288, 1.615, 9.656], [1.188, 4.198, 10.432], [6.982, 7.586, 12.864], [9.347, 2.106, 7.395], [7.524, 4.675, 6.147], [1.163, 1.257, 13.573], [7.769, 8.031, 7.475], [3.609, 3.26, 11.52], [6.704, 9.218, 7.505], [10.407, 7.614, 8.87], [10.124, 6.301, 9.829], [3.265, 4.152, 5.272], [8.193, 6.123, 5.762], [9.105, 8.671, 5.235], [2.593, 2.064, 11.209], [8.093, 5.229, 13.57], [9.192, 0.54, 9.563], [6.839, 9.19, 12.694], [9.963, 10.041, 5.548], [0.976, 9.902, 5.029], [5.645, 8.907, 6.32], [2.952, 1.328, 8.22], [5.567, 0.758, 10.698], [3.3, 0.748, 11.944], [6.765, 6.165, 13.725], [2.587, 8.238, 10.26], [9.106, 9.689, 10.571], [4.88, 0.62, 12.201], [9.222, 8.563, 9.428], [2.338, 2.895, 5.799], [7.695, 9.594, 11.338], [3.414, 6.879, 9.775], [1.222, 2.008, 12.097], [3.351, 7.867, 7.395], [0.69, 3.065, 5.667], [9.98, 10.101, 7.17], [4.397, 5.188, 5.91], [4.941, 10.228, 9.601], [5.96, 9.171, 8.938], [5.076, 3.271, 15.888], [5.934, 4.643, 5.707], [2.359, 10.478, 5.644], [3.961, 5.355, 7.478], [3.424, 9.337, 5.222], [2.252, 0.192, 7.276], [2.692, 1.472, 5.049], [4.458, 0.77, 8.484], [8.807, 7.499, 6.368], [10.143, 7.243, 7.232], [4.354, 6.725, 5.295], [1.283, 8.427, 9.276], [10.16, 4.324, 8.188], [5.436, 1.794, 13.155], [9.003, 0.622, 7.952], [7.481, 0.161, 7.522], [2.072, 8.195, 11.774], [3.541, 5.33, 23.218], [4.691, 3.579, 23.643], [2.377, 5.441, 19.38], [2.251, 1.882, 19.414], [7.528, 8.954, 19.486], [-0.203, 10.524, 18.321], [9.941, 3.589, 23.647], [3.528, 9.745, 18.41], [9.113, 8.712, 18.19], [6.744, 7.093, 19.938], [2.249, 3.587, 23.594], [1.43, 1.463, 17.68], [5.012, 5.331, 21.829], [10.228, 1.75, 14.08], [3.53, 7.11, 19.511], [5.011, 8.832, 21.826], [9.938, 10.588, 23.642], [5.238, 10.695, 18.123], [7.496, 10.586, 23.592], [7.538, 8.836, 21.635], [5.012, 1.834, 21.824], [4.113, 1.896, 18.808], [2.246, 10.584, 23.589], [6.616, 4.927, 17.724], [1.467, 3.629, 19.9], [2.29, 1.839, 21.634], [1.152, 8.868, 17.949], [2.289, 8.838, 21.63], [-0.453, 6.829, 16.121], [4.688, 10.583, 23.639], [4.686, 7.081, 23.642], [6.598, 1.75, 17.795], [5.274, 3.431, 17.904], [0.877, 10.589, 22.116], [-0.295, 2.26, 16.096], [7.54, 5.335, 21.637], [9.937, 7.085, 23.643], [6.437, 9.096, 17.82], [7.494, 7.089, 23.592], [1.558, 5.959, 17.584], [6.13, 3.583, 22.117], [7.91, 1.932, 19.488], [0.88, 3.589, 22.118], [0.924, 7.067, 19.952], [8.805, 3.614, 19.836], [7.541, 1.838, 21.636], [6.26, 10.562, 19.985], [7.498, 3.586, 23.594], [-0.089, 7.124, 18.093], [3.539, 8.832, 23.215], [8.789, 8.836, 23.22], [7.561, 5.144, 19.551], [6.126, 7.083, 22.118], [8.792, 5.335, 23.221], [2.245, 7.088, 23.585], [3.544, 1.832, 23.218], [8.987, 5.856, 18.378], [1.39, 6.296, 15.46], [6.128, 10.584, 22.117], [-0.239, 8.838, 21.83], [6.237, 3.508, 19.909], [9.342, 1.78, 17.968], [1.219, 10.619, 19.966], [2.308, 1.74, 14.609], [8.793, 1.838, 23.221], [2.37, 8.681, 19.563], [-0.238, 1.842, 21.83], [2.29, 5.333, 21.632], [0.875, 7.087, 22.114], [8.313, 2.755, 15.702], [-0.088, 10.578, 16.242], [-0.24, 5.337, 21.828], [3.79, 3.674, 13.988], [3.791, 4.642, 18.32], [2.136, 5.13, 14.086], [8.846, 10.606, 19.803], [-0.072, 4.482, 12.706], [2.649, 7.787, 15.71], [6.758, 6.627, 15.285], [0.385, 7.641, 13.747], [8.871, 8.816, 15.28], [8.384, 5.031, 16.078], [5.487, 5.288, 13.216], [6.496, 1.456, 15.246], [2.421, 10.093, 16.117], [4.927, 7.057, 17.142], [0.143, 4.189, 15.805], [4.729, 0.237, 16.186], [6.074, 3.896, 11.184], [5.251, 9.574, 12.54]]}, "notes_on_the_results": {"known_limit": "Where our DFT code holds a lanthanide's 4f shell in the core, it uses pslibrary's PAW files with an added f projector. That projector was set by agreement with VASP, so a repeat in VASP isn't wholly independent. "}, "run_times": ["melt and quench of 2 cells with the learned potential PET-MAD, 64 runs (162 atoms): 2,136 to 4,537 s each on 4 vCPUs (AMD EPYC, Intel Xeon).", "r²SCAN relaxation in our DFT code, 128 runs (162 atoms): 134 to 1,223 s each on 16 vCPUs (AMD EPYC, Intel Xeon).", "HSE06 single point in our DFT code, 4 runs (162 atoms): 414 to 756 s each on 16 vCPUs (AMD EPYC, Intel Xeon)."]}